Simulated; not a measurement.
{"material": "amorphous Zr₅₇Sc₃₅Sr₈ oxide", "nominal_atomic_percent": {"O": 63.57, "Sc": 12.75, "Sr": 2.91, "Zr": 20.77}, "how_its_cells_were_made": "The learned potential PET-MAD-S 1.6 cooled 6 melts of about 99 atoms (starting temperature 3700 to 4100 K) at 81 to 90 K/ps, with its pressure corrected to DFT's, to 45% of their starting temperature, and then to 300 K in a few ps. VASP, in r²SCAN+rVV10 without spin, then relaxed each glass's atoms and volume at 0 K. Springs kept the hot anions from pairing. So fast a quench leaves more disorder than a real glass has, and the composition may really crystallise or unmix.", "cell": "Number 3 of 6. One cell's values scatter about the glass's.", "atoms_in_the_cell": {"O": 66, "Sc": 14, "Sr": 3, "Zr": 21}, "structure": {"method": "A learned potential's quench, last relaxed in r²SCAN+rVV10 by our DFT code.", "cubic_cell_side_angstrom": 10.918, "positions_angstrom": {"O": [[9.89, 5.28, 7.89], [1.17, 9.88, 3.43], [0.53, 2.51, 10.37], [8.74, 1.45, 2.23], [8.37, 6.49, 1.95], [2.72, 3.69, 7.99], [4.4, 3.47, 5.15], [0.65, 3.92, 6.42], [1.58, 6.05, 2.73], [7.01, 10.16, 2.51], [1.08, 7.64, 5.15], [5.95, 4.81, 3.48], [5.82, 8.09, 5.4], [2.0, 8.02, 1.07], [6.88, 2.51, 4.62], [5.3, 0.3, 8.16], [5.9, 1.26, 10.63], [1.37, 1.65, 7.8], [8.71, 0.21, 6.58], [5.98, 1.8, 2.2], [10.38, 10.87, 8.6], [4.2, 5.93, 1.75], [9.81, 2.63, 7.84], [9.58, 2.38, 5.15], [6.13, 10.91, 5.01], [3.84, 8.5, 2.72], [2.98, 4.2, 0.02], [3.46, 9.17, 5.89], [9.67, 8.17, 6.8], [3.21, 1.54, 10.8], [0.69, 10.71, 0.57], [4.78, 8.31, 8.07], [3.69, 1.12, 5.86], [2.09, 4.0, 4.43], [3.25, 6.75, 10.14], [8.62, 1.69, 10.64], [3.94, 0.03, 3.53], [10.47, 5.13, 4.51], [9.23, 4.6, 10.51], [5.97, 6.85, 10.77], [3.36, 6.41, 4.64], [10.67, 8.33, 9.52], [1.01, 5.43, 9.55], [7.83, 5.57, 5.74], [5.22, 5.56, 7.29], [7.17, 9.05, 7.54], [0.66, 10.17, 6.16], [2.55, 6.32, 7.22], [7.65, 9.96, 10.02], [10.42, 7.89, 3.0], [9.62, 10.57, 4.05], [0.58, 4.32, 1.38], [7.4, 3.49, 7.17], [9.23, 3.96, 2.51], [9.35, 9.74, 1.3], [8.16, 7.24, 9.14], [0.48, 2.0, 2.32], [6.64, 4.06, 0.96], [2.5, 10.27, 9.2], [10.74, 6.69, 0.62], [8.37, 8.4, 4.56], [3.66, 3.04, 2.31], [1.18, 1.58, 5.09], [5.11, 3.85, 9.6], [6.29, 7.81, 2.54], [5.02, 9.41, 10.76]], "Sc": [[7.71, 7.55, 6.19], [8.07, 0.75, 4.78], [5.41, 9.34, 3.64], [0.14, 8.72, 0.52], [6.23, 4.3, 5.81], [0.21, 3.14, 4.05], [9.09, 9.31, 8.4], [1.41, 5.68, 5.49], [1.97, 2.75, 1.03], [2.41, 10.71, 4.99], [5.34, 9.91, 6.69], [0.58, 3.68, 8.48], [7.35, 3.17, 2.78], [4.13, 7.85, 0.77]], "Sr": [[7.56, 1.41, 8.47], [7.14, 4.9, 9.23], [1.6, 8.52, 7.79]], "Zr": [[6.36, 5.98, 1.72], [4.28, 0.1, 9.81], [6.4, 8.42, 9.43], [10.01, 6.31, 9.6], [3.8, 4.78, 3.44], [10.6, 1.09, 6.65], [9.77, 3.03, 0.69], [10.63, 0.16, 2.39], [1.84, 5.88, 0.52], [10.28, 5.77, 2.51], [4.24, 7.17, 6.38], [1.02, 0.63, 9.61], [4.96, 1.59, 4.13], [2.56, 2.77, 6.19], [4.93, 2.9, 0.49], [9.26, 4.14, 6.38], [2.05, 7.95, 3.26], [3.65, 5.12, 8.94], [10.4, 8.89, 5.03], [8.29, 8.47, 2.59], [7.46, 0.4, 0.85]]}}, "density": {"method": "The volume that VASP's r²SCAN+rVV10 gave after the learned potential's quench.", "known_error": "It was 4% from the measured density (root mean square) in 45 oxide glasses and dense films.", "g_per_cm3": 4.93}, "thermal_conductivity": {"method": "Calculated by the harmonic theory of Allen and Feldman, in r²SCAN+rVV10 without spin, by our plane-wave PAW DFT code. That relaxed the cell's atoms again at its volume, to 0.003 eV/Å, and found its force constants by perturbation theory, at 500 eV and Γ. They were interpolated to 4×4×4 wavevectors, with the long-ranged forces of the Born charges. A mode's diffusivity sums its couplings to the others by the heat flux, and we gave that sum's delta function a Gaussian's standard deviation of 1.1 meV, which is four spacings of the lower half of the modes. The modes have Bose–Einstein statistics, and the structure is frozen at every temperature. Anharmonicity, the long free paths of sound waves, any electrons' heat and a film's interfaces are left out.", "known_error": "It usually reads low, and it failed its check on films. For about 55 bulk oxide glasses at room temperature, it gave a median 0.8 of the measured value, and 0.65 to 1.1 for eight in ten. About a quarter of those were measured as diffusivities, which we multiplied by our own heat capacities. For 19 oxide and nitride films the median was 0.8 too, but that range was 0.5 to 1.6, and it predicted the changes between one laboratory's films no better than assuming none. In–Zn and In–Ga–Zn oxides read 0.45 to 0.75, and no oxide of Hf or Zr could be checked. Other temperatures are nearly unchecked, and the cold values can be much lower still, as Si₃N₄'s was at 100 K.", "at_300_k_w_per_m_k": 1.06, "along_x_y_and_z_at_300_k_w_per_m_k": [1.11, 1.12, 0.944], "by_temperature_w_per_m_k": {"100 K": 0.501, "150 K": 0.725, "200 K": 0.881, "250 K": 0.986, "300 K": 1.06, "400 K": 1.14, "500 K": 1.19, "600 K": 1.22}}, "dielectric_response": {"method": "Perturbation theory in r²SCAN+rVV10 by our DFT code, on a shifted 2×2×2 mesh, with the ions' part from the harmonic modes at Γ. One soft mode can dominate that part in a cell.", "known_error": "These weren't themselves checked against measurements. In 356 oxide cells both constants were a median 2% above those of a method in VASP, whose static constant erred by about 25% against measured oxides. That one was 1.6 to 1.8 times too high for five of nine films with much La or Zr, and only 0.4 to 0.6 of the four highest measured constants, those of Nb₂O₅, SrTa₂O₆, LaLuO₃ and a bismuth borate.", "electronic_dielectric_constant": 4.5, "static_dielectric_constant": 24.0, "mean_born_charges_e": {"O": -2.54, "Sc": 3.81, "Sr": 2.64, "Zr": 5.06}}, "run_times": ["r²SCAN+rVV10 relaxation, perturbation theory with a field and Allen–Feldman sums in our DFT code (104 atoms): 639 s on 16 vCPUs (AMD EPYC)."]}